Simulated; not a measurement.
{"formula": "La3MgAlS7", "space_group": "P6_3", "property": "Raman spectrum", "method": {"name": "harmonic modes at Γ, from force constants, Born charges and Raman tensors by perturbation theory in r²SCAN, with Placzek's formula for a powder's areas at 532 nm and 300 K, off resonance", "program": "The DFT code, with our own scripts for the modes, their symmetries and their areas", "known_error": "In our tests on 40 insulators, half of 110 measured Raman lines were met within 1.4%, and nine in ten within 7%; the line of largest area was the one that is measured strongest in 8 of 10 crystals (whose spectra we took from memory), and no efficiency was set against a measured one."}, "notes": ["Strongest means of largest area. Widths aren't calculated, and a narrow line may stand taller.", "Only a few kinds of bond are examined in naming a mode's motion, so it may also stretch others.", "Stability away from Γ wasn't calculated.", "The remaining notes are on the crystal's structure and ground state.", "The gap in r²SCAN is typically 20 to 30% too narrow, by our tests."], "caution": "Some of these results are doubtful; see the notes after them.", "structure": {"cell": {"a": 10.251, "c": 6.116}, "sites": [["La", "6c", 0.1396, 0.376, 0], ["Mg", "2a", 0, 0, 0.2909], ["Al", "2b", "1/3", "2/3", 0.4201], ["S", "2b", "1/3", "2/3", 0.7834], ["S", "6c", 0.0886, 0.234, 0.5473], ["S", "6c", 0.1031, 0.5833, 0.2743]], "relaxed_in": "r²SCAN", "starting_structure": "a calculated one from the Materials Project"}, "values": {"lines_allowed_by_symmetry": 34, "strongest_line_cm-1": 140, "strongest_line_percent_of_area": 16, "strongest_line_efficiency_1e-9_per_cm_per_sr": 190, "total_efficiency_1e-9_per_cm_per_sr": 1200, "lines": [{"frequency_cm-1": 53, "symmetry": "A", "area_percent_of_strongest": 8, "kinetic_energy_and_motion": "La 81%, S 17%"}, {"frequency_cm-1": 75, "symmetry": "E1", "area_percent_of_strongest": 18, "kinetic_energy_and_motion": "La 92%"}, {"frequency_cm-1": 75, "symmetry": "E2", "area_percent_of_strongest": 2, "kinetic_energy_and_motion": "La 92%"}, {"frequency_cm-1": 86, "symmetry": "E2", "area_percent_of_strongest": 6, "kinetic_energy_and_motion": "La 81%, S 15%"}, {"frequency_cm-1": 90, "symmetry": "A", "area_percent_of_strongest": 71, "kinetic_energy_and_motion": "S 62%, La 20%, Mg 18%"}, {"frequency_cm-1": 100, "symmetry": "E1", "area_percent_of_strongest": 13, "kinetic_energy_and_motion": "La 84%"}, {"frequency_cm-1": 110, "symmetry": "E2", "area_percent_of_strongest": 11, "kinetic_energy_and_motion": "La 83%"}, {"frequency_cm-1": 140, "symmetry": "E1", "area_percent_of_strongest": 100, "kinetic_energy_and_motion": "S 66%, Al 19%"}, {"frequency_cm-1": 149, "symmetry": "E2", "area_percent_of_strongest": 20, "kinetic_energy_and_motion": "S 55%, Al 26%, La 19%; shifts AlS₄ groups"}, {"frequency_cm-1": 151, "symmetry": "E1", "area_percent_of_strongest": 34, "kinetic_energy_and_motion": "S 58%, La 31%"}, {"frequency_cm-1": 153, "symmetry": "A", "area_percent_of_strongest": 18, "kinetic_energy_and_motion": "S 61%, La 31%; shifts AlS₄ groups"}, {"frequency_cm-1": 168, "symmetry": "A", "area_percent_of_strongest": 11, "kinetic_energy_and_motion": "La 88%"}, {"frequency_cm-1": 169, "symmetry": "E1", "area_percent_of_strongest": 27, "kinetic_energy_and_motion": "S 89%"}, {"frequency_cm-1": 175, "symmetry": "E2", "area_percent_of_strongest": 19, "kinetic_energy_and_motion": "S 87%"}, {"frequency_cm-1": 189, "symmetry": "E2", "area_percent_of_strongest": 21, "kinetic_energy_and_motion": "S 84%"}, {"frequency_cm-1": 197, "symmetry": "A", "area_percent_of_strongest": 1, "kinetic_energy_and_motion": "S 84%"}, {"frequency_cm-1": 197, "symmetry": "E1", "area_percent_of_strongest": 8, "kinetic_energy_and_motion": "S 94%; turns AlS₄ groups"}, {"frequency_cm-1": 204, "symmetry": "A", "area_percent_of_strongest": 1, "kinetic_energy_and_motion": "S 87%"}, {"frequency_cm-1": 206, "symmetry": "E2", "area_percent_of_strongest": 12, "kinetic_energy_and_motion": "S 70%, Mg 29%"}, {"frequency_cm-1": 216, "symmetry": "E2", "area_percent_of_strongest": 4, "kinetic_energy_and_motion": "S 89%; bends AlS₄ groups"}, {"frequency_cm-1": 217, "symmetry": "E1", "area_percent_of_strongest": 52, "kinetic_energy_and_motion": "S 91%; bends AlS₄ groups"}, {"frequency_cm-1": 225, "symmetry": "A", "area_percent_of_strongest": 10, "kinetic_energy_and_motion": "Mg 68%, S 32%; stretches Mg–S"}, {"frequency_cm-1": 241, "symmetry": "E2", "area_percent_of_strongest": 10, "kinetic_energy_and_motion": "S 58%, Mg 39%; stretches Mg–S"}, {"frequency_cm-1": 246, "symmetry": "E1", "area_percent_of_strongest": 14, "kinetic_energy_and_motion": "S 88%"}, {"frequency_cm-1": 255, "symmetry": "E2", "area_percent_of_strongest": 5, "kinetic_energy_and_motion": "S 84%"}, {"frequency_cm-1": 261, "symmetry": "A", "area_percent_of_strongest": 6, "kinetic_energy_and_motion": "S 86%; bends AlS₄ groups"}, {"frequency_cm-1": 266, "symmetry": "E1", "area_percent_of_strongest": 7, "kinetic_energy_and_motion": "S 76%, Mg 22%; stretches Mg–S"}, {"frequency_cm-1": 273, "symmetry": "E2", "area_percent_of_strongest": 2, "kinetic_energy_and_motion": "S 96%"}, {"frequency_cm-1": 277, "symmetry": "A", "area_percent_of_strongest": 38, "kinetic_energy_and_motion": "S 92%"}, {"frequency_cm-1": 326, "symmetry": "E1", "area_percent_of_strongest": 2, "kinetic_energy_and_motion": "S 49%, Mg 46%; stretches Mg–S"}, {"frequency_cm-1": 350, "symmetry": "A", "area_percent_of_strongest": 70, "kinetic_energy_and_motion": "S 99%; stretches Al–S symmetrically"}, {"frequency_cm-1": 422, "symmetry": "E1", "area_percent_of_strongest": 4, "kinetic_energy_and_motion": "Al 59%, S 41%; stretches Al–S antisymmetrically"}, {"frequency_cm-1": 438, "symmetry": "E2", "area_percent_of_strongest": 7, "kinetic_energy_and_motion": "Al 59%, S 40%; stretches Al–S antisymmetrically"}, {"frequency_cm-1": 470, "symmetry": "A", "area_percent_of_strongest": 4, "kinetic_energy_and_motion": "Al 62%, S 38%; stretches Al–S antisymmetrically"}], "optical_modes_by_where_symmetry_allows_them": {"Raman": "12E2", "Raman and infrared": "11A + 11E1", "neither Raman nor infrared": "12B"}, "mean_electronic_permittivity": 5.99}, "ground_state": {"method": "r²SCAN", "program": "dft", "energy_above_hull_meV_per_atom": 0, "magnetic_order": "none"}, "notes_on_the_results": {"notes": ["The line at 90 cm⁻¹ is 71% as strong as the strongest, so the calculation's error could make them change places.", "With a least direct gap of only 3.03 eV in r²SCAN, the Raman strengths are rough, and in our test a gap of 1.2 eV gave ZnO the wrong strongest line. They grow fast as a gap narrows, so any error in the gap shows in them, and a laser of 2.33 eV that is near the real gap, or above it, gives other strengths, by resonance.", "Polar modes are given at their transverse frequencies, with only the Raman area that is scattered within about 15 cm⁻¹ of those. Their longitudinal and oblique waves scatter at other frequencies, up to 492 cm⁻¹, and are left out of the lines, the total and the shares."]}, "run_times": {"this_property": ["r²SCAN DFPT Γ-point phonons, permittivity and Born charges with their ground state (24 atoms, 36 k-points, further k-points of its own for the field's response): 2.2 min on 16 vCPUs (AMD EPYC).", "r²SCAN DFPT Raman tensors and χ⁽²⁾ with their ground state (24 atoms, 12 k-points, further k-points of its own for the field's response): 6.3 min on 16 vCPUs (AMD EPYC).", "Together these used 2.3 vCPU-hours."]}}